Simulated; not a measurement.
{"formula": "TlAgCoCl4", "space_group": "I-4", "property": "refractive index and optical absorption", "method": {"name": "r²SCAN+U+rVV10 by independent particles, moved to HSE06's gap, without excitons, local fields, phonons or spin–orbit coupling", "program": "dft", "known_error": "We have no test on magnets, and in our tests on 54 other crystals with direct gaps over 1.2 eV, it missed the refractive index measured below the gap by 3% on average."}, "notes": ["In a magnet one shift for all transitions is crude, and those within an ion's own shell, which colour many such crystals, are missing. If p, d or f levels of Tl form a band edge, spin–orbit coupling mixes them, which can brighten a weak or forbidden transition, though not one that parity forbids.", "The onsets share the error of HSE06's gap. In our tests on 44 magnetic insulators of 3d metals, HSE06 missed the measured gap, mostly an edge of absorption, by 0.7 eV on average, and was usually too wide.", "Coordinates of k are in the reciprocal axes of the conventional cell.", "The remaining notes are on the crystal's structure and ground state.", "In our tests on five chlorides and bromides, the gap in r²SCAN with a U was up to 1.5 eV too narrow.", "r²SCAN+U+rVV10 can choose the wrong magnetic order, or give one to a crystal that really has none."], "caution": "The crystal's structure or ground state is in some doubt; see the notes after the results.", "values": {"refractive_index_at_long_wavelengths": 1.84, "electronic_permittivity": 3.37, "refractive_index_at_589_nm": 1.88, "refractive_index_at_589_nm_by_polarisation": {"across c": 1.92, "along c": 1.81}, "birefringence_at_long_wavelengths": 0.099, "birefringence_at_589_nm": 0.11, "abbe_number": 26, "onset_of_direct_absorption_at_1_per_μm_eV": 3.87, "onset_above_band_gap_eV": 0.14, "onset_of_direct_absorption_at_10_per_μm_eV": 5.27, "direct_absorption_at_589_nm_per_μm": 0, "efficiency_of_an_ideal_solar_cell_0.5_μm_thick_by_direct_absorption_percent": 0.1}, "structure": {"cell": {"a": 7.271, "c": 7.593}, "sites": [["Tl", "2a", 0, 0, 0], ["Ag", "2b", 0, 0, 0.5], ["Co", "2c", 0, 0.5, 0.25], ["Cl", "8g", 0.1784, 0.2615, 0.3507]], "relaxed_in": "r²SCAN+U+rVV10 (U = 2.3 eV on Co)", "starting_structure": "a calculated one from the Alexandria database"}, "ground_state": {"method": "r²SCAN+U+rVV10", "program": "dft", "energy_above_hull_meV_per_atom": 94, "magnetic_order": "ferromagnetic", "kind_of_order_is_decided_in_this_method": false}, "notes_on_the_results": {"notes": ["Every transition is moved up by 1.11 eV, which makes the least direct gap 3.87 eV, as in HSE06. The band gap in HSE06 is 3.73 eV, and without a phonon or the flip of a spin nothing is absorbed between the two.", "The transition across r²SCAN+U+rVV10's least direct gap, at the zone-boundary point k = (0, 0, 1), is weak: its Kane energy 2|p|²/m is 0.19 eV, as a mean over polarisations (0.29 across c and 0.00 along c). That is summed over the 2 transitions within about 0.03 eV of the lowest. The first transition at that point whose mean Kane energy is 1 eV or more lies 1.59 eV higher.", "The polarisations' onsets lie close together: their spread, from where one reaches 1 per μm to where all do, is 0.02 eV.", "Up to 11 eV, the mean ε₂, smoothed by 0.1 eV, has 5 peaks, of which the lowest in energy and the most prominent are 0.50 at 4.5 eV, 3.3 at 5.7 eV, 3.7 at 7.8 eV and 4.1 at 10.0 eV.", "The remaining notes are on the crystal's structure and ground state.", "The crystal's relaxation moved far from the starting structure.", "The magnetic order is undecided, since the lowest states are too close to rank with confidence.", "The gap depends on the order: in r²SCAN+U+rVV10 and on the same k-points, another state, with opposed spins and no net moment, has a gap that is 0.12 eV wider."]}, "run_times": {"this_property": ["HSE06 single point (7 atoms, 32 k-points, spin-polarised): 24 s on 16 vCPUs (Intel Xeon).", "r²SCAN+U+rVV10 single point with independent-particle optics (7 atoms, 192 k-points, 48-point k-mesh for the optics, 82 bands, k·p interpolation between the k-points, spin-polarised): 3.4 min on 4 vCPUs (Intel Xeon).", "r²SCAN+U+rVV10 single point with independent-particle optics (7 atoms, 192 k-points, 1 k-point for the optics, 21 empty bands, spin-polarised): 3.8 min on 4 vCPUs (Intel Xeon).", "Together these used 35 vCPU-minutes."]}}